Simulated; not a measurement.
{"formula": "TlMnPuSe3", "space_group": "Cmcm", "property": "effective masses", "method": {"name": "r²SCAN+rVV10 without spin–orbit coupling or phonons, as the bare bands' conductivity masses, averaged over each edge's carriers at 300 K", "program": "The DFT code and BoltzTraP2 26.3.1"}, "notes": ["A carrier's mass is the harmonic mean over directions.", "The distance to the next band is the least at one k-point, among the states within 0.1 eV of the edge.", "The moments are held in their order, which a real crystal may have lost at 300 K. Another order, even of nearly the same energy, can halve or double a heavy mass.", "Values are capped at 50 mₑ. A heavier mass is only rough, and the interpolation's noise can make it far too light.", "In reality an actinide's 5f bands are much changed by spin–orbit coupling and by correlation, which are left out, so the figures for any edge that is made of them are only a rough guide.", "The remaining notes are on the crystal's structure and ground state.", "A partly filled 5f shell has several states in r²SCAN, and a calculation can end in one that is up to 0.1 eV per atom above the lowest, with another gap and another ranking of the magnetic orders.", "r²SCAN puts the filled 5f levels of plutonium too high and the empty ones too low, so the real gap may be much wider than r²SCAN's.", "With spin–orbit coupling a gap in r²SCAN+rVV10 is usually too narrow, so it needn't be nearer the real one than the gap without.", "r²SCAN+rVV10 can choose the wrong magnetic order, or give one to a crystal that really has none."], "caution": "Some of these results are doubtful; see the notes after them.", "structure": {"cell": {"a": 4.234, "b": 14.047, "c": 11.249}, "sites": [["Tl", "4c", 0, 0.2511, 0.25], ["Mn", "4c", 0, 0.5398, 0.25], ["Pu", "4a", 0, 0, 0], ["Se", "4c", 0, 0.9369, 0.25], ["Se", "8f", 0, 0.3663, 0.5631]], "relaxed_in": "r²SCAN+rVV10", "starting_structure": "a calculated one from the Alexandria database"}, "values": {"electron_mass_mₑ": 9.3, "electron_masses_by_direction_mₑ": {"along a": 7.2, "along c": 8.0, "along b": 17}, "electron_density_of_states_mass_mₑ": 9.9, "effective_density_of_conduction_states_at_300_K_per_cm3": 7.8e+20, "distance_to_the_next_conduction_band_of_its_spin_eV": 0.0, "hole_mass_mₑ": 7.6, "hole_masses_by_direction_mₑ": {"along c": 2.8, "along a": 30, "along b": "over 50"}, "hole_density_of_states_mass_mₑ": 8.6, "effective_density_of_valence_states_at_300_K_per_cm3": 6.3e+20, "distance_to_the_next_valence_band_of_its_spin_eV": 0.0}, "ground_state": {"method": "r²SCAN+rVV10", "program": "dft", "energy_above_hull_meV_per_atom": 34, "magnetic_order": "antiferromagnetic"}, "notes_on_the_results": {"notes": ["Holes: 2.78 mₑ along c, 30.2 along a and over 1200 along b, with a harmonic mean of 7.63. Their density-of-states mass, with all bands and valleys, is 8.56 mₑ. At the edge's own wavevector, the next band of its spin lies 0.12 eV lower. Among the states within 0.1 eV of the edge, that vertical distance falls to zero.", "The gap of these bands, 0.74 eV, is well under HSE06's, 2.37, so their edges may be other states than the real ones, or have other shapes.", "The magnetic cell is twice as large as the crystal's primitive cell. That folds the bands, so the next band can be the same one, brought from another wavevector.", "The remaining notes are on the crystal's structure and ground state.", "The ground state's moments on plutonium are the spins alone, without the orbital moments that spin–orbit coupling brings. The real moments on plutonium, and their order, may be quite different, or they may vanish.", "In its magnetic order, a distortion shifts atoms by up to 0.01 Å, which is averaged out in the structure that is given.", "The ground state's band edges weren't searched for again with spin–orbit coupling, so its gap with that may be too wide."], "on_the_method": {"known_error": "We have no test on magnets or on bands as narrow as its electrons' and holes', whose masses depend strongly on the functional, and whose real carriers often hop as small polarons."}}, "run_times": {"this_property": ["r²SCAN+rVV10 single point with band energies, 6 runs (24 atoms, 60 k-points, spin-polarised): from 89 s (bands at 32 k-points) to 13 min (bands at 320 k-points) on 16 vCPUs, summing to 27 min.", "BoltzTraP2, band interpolation and Boltzmann transport (24 atoms, 22 bands, 305 irreducible k-points): 4 s on 4 vCPUs (AMD EPYC).", "Together these used 7.3 vCPU-hours."]}}